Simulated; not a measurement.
{"material": "amorphous Sb₂₀Se₈₀", "family": "selector and phase-change alloys", "design": {"base": "Se", "second": "Sb", "second_percent": 20, "third": null, "third_percent": 0, "fourth": null, "fourth_percent": 0}, "nominal_atomic_percent": {"Sb": 20.0, "Se": 80.0}, "method": "One cell of this glass. A learned potential (a NEP) made a melt of about 100 atoms at 1400 K. The DFT code then cooled it on r²SCAN+rVV10's own forces, from 1200 to 300 K at 14 K/ps under 0.3 GPa, at Γ, with large-core PAW datasets, a cutoff of 300 eV, a smearing of 0.15 eV, steps of 10 fs and a loose convergence of the electrons. It then relaxed the atoms and the volume at 0 K, with its usual datasets. One cell's values scatter about the glass's. The load was chosen to bring six trial glasses near their measured densities when a learned potential cooled them. So fast a quench leaves more disorder than a real glass has, and the composition may really crystallise or unmix. The DFT code calculated the cells in r²SCAN+rVV10 at Γ, without spin. A cell counts as relaxed if no force is over 0.15 eV/Å. A learned potential proposes how the ions follow a strain or a field, and directions in which it slides are pinned. That can leave one cell's modulus a fifth too high. The moduli are Voigt's averages, an upper bound. Neighbours are counted within 0.4 Å of the sum of their covalent radii but not across four-membered rings, and their means are over the atoms. The mean bond length averages each kind of bond's median. The formation energy is from the elements' crystals, in the same build and at the same cutoff but on their own k-meshes, with no correction. The electrons' responses are plain r²SCAN's. ε∞ and the Born charges are by perturbation theory, on a shifted 2×2×2 mesh. The spectrum is the DFT code's, of independent electrons on a 2×2×2 mesh, with the empty bands raised by HSE06's shift. Tauc's line is fitted where α is 100,000 to 400,000 per cm. The index is at 1550 nm, from that spectrum alone. The index leaves out the defects' absorption, below the Tauc gap or under 0.25 eV in r²SCAN. From that cut up to the foot of the range of Tauc's fit, or to 0.2 eV above the cut if that is higher, ε₂ is capped by a curve of Tauc's form, (1 − cut/E)², which is scaled to meet the spectrum there, so that ε₂ falls to zero with no step. That shape is a choice. The cut, and the share of ε₂ that the cap keeps, are the whole glass's. A nearly gapless cell's index can be a fifth from the others'. In plain r²SCAN this cell's gap is 1.14 eV at Γ, but 1.08 eV on the spectrum's mesh, so a gap at Γ overstates its band gap.", "check_against_measurements": "None of these values has been checked against measurements.", "atoms_in_the_cell": {"Sb": 20, "Se": 80}, "density_g_per_cm3": 4.637, "youngs_modulus_gpa": null, "mean_coordination": 2.22, "mean_bond_length_angstrom": 2.509, "formation_energy_ev_per_atom": -0.036, "static_dielectric_constant": 13.282, "refractive_index": 2.893, "tauc_gap_ev": 1.376, "bulk_modulus_gpa": null, "shear_modulus_gpa": null, "electronic_dielectric_constant": 8.464, "hse06_gap_between_levels_at_gamma_ev": 1.606, "failures": [], "structure_relaxed_by_dft": {"cubic_cell_side_angstrom": 14.635, "positions_angstrom": {"Sb": [[3.892, 8.385, 4.601], [5.567, 14.615, 7.549], [12.482, 14.634, 6.457], [14.196, 5.163, 2.201], [13.893, 4.851, 12.903], [13.906, 11.65, 0.493], [10.674, 3.651, 4.732], [0.572, 10.012, 3.67], [2.868, 5.472, 14.426], [6.142, 6.218, 7.481], [7.695, 6.412, 1.663], [3.753, 12.097, 11.742], [2.299, 0.619, 4.327], [2.111, 3.939, 5.553], [8.953, 8.726, 7.06], [7.903, 0.377, 12.834], [2.846, 1.134, 10.647], [7.405, 13.626, 2.184], [3.158, 8.321, 10.835], [8.853, 13.914, 9.478]], "Se": [[12.185, 3.203, 8.741], [7.812, 3.611, 10.808], [10.782, 1.714, 7.586], [4.306, 12.521, 4.888], [3.477, 3.013, 12.371], [8.319, 11.343, 9.432], [7.178, 10.561, 6.384], [6.101, 5.089, 3.305], [9.248, 11.811, 2.503], [5.393, 1.983, 13.261], [0.291, 8.369, 14.331], [8.061, 14.379, 7.079], [9.289, 0.635, 1.162], [3.897, 12.695, 0.813], [0.556, 2.36, 10.217], [1.924, 7.546, 1.176], [9.545, 13.039, 4.508], [1.834, 13.879, 12.024], [4.784, 5.776, 9.904], [8.248, 2.675, 1.801], [6.795, 5.219, 14.1], [13.051, 9.499, 11.812], [1.756, 10.783, 5.886], [1.097, 7.24, 4.956], [5.432, 11.334, 3.244], [14.349, 11.607, 9.423], [2.042, 1.633, 6.753], [6.066, 12.868, 14.586], [3.981, 6.125, 3.224], [9.696, 8.7, 0.022], [12.184, 12.494, 9.509], [1.026, 3.695, 0.687], [0.962, 5.578, 8.5], [12.051, 3.849, 1.474], [7.711, 3.274, 8.475], [5.159, 9.798, 9.928], [7.926, 7.095, 5.343], [12.777, 10.656, 4.222], [6.587, 14.509, 10.614], [6.696, 9.443, 4.319], [5.299, 0.083, 4.934], [6.561, 7.012, 12.622], [11.428, 14.501, 4.109], [12.446, 5.002, 7.233], [2.009, 10.246, 12.292], [9.89, 7.774, 12.503], [12.451, 9.992, 1.993], [3.273, 2.903, 3.542], [0.912, 12.387, 2.325], [13.578, 0.742, 10.758], [6.086, 8.447, 1.4], [10.833, 5.401, 2.799], [11.29, 12.438, 7.319], [3.134, 4.584, 8.709], [13.883, 7.918, 10.279], [0.623, 12.882, 6.087], [0.84, 7.569, 7.266], [8.227, 2.709, 4.14], [4.307, 8.044, 7.056], [13.162, 6.798, 14.619], [12.471, 1.479, 12.704], [9.482, 2.151, 11.612], [4.872, 1.669, 0.938], [12.719, 5.961, 10.806], [5.552, 2.594, 7.852], [7.67, 9.869, 0.241], [9.301, 12.696, 12.792], [0.94, 13.319, 8.391], [10.227, 5.479, 6.539], [12.152, 13.561, 0.744], [1.513, 5.88, 12.252], [10.772, 9.565, 11.273], [14.242, 3.428, 4.531], [13.47, 0.752, 0.082], [3.742, 11.535, 9.182], [7.728, 11.28, 11.748], [4.424, 7.963, 13.124], [7.768, 7.538, 9.033], [2.99, 0.349, 0.933], [14.415, 1.275, 3.602]]}}, "notes_on_the_results": {"why_null": "Values of youngs_modulus_gpa, bulk_modulus_gpa and shear_modulus_gpa that aren't known to be sound are left out."}, "run_times": ["melt and quench on a learned NEP in LAMMPS, and an anneal on PET-MAD-S 1.6, of which only 4 hot melts are used here, 6 runs (100 atoms): 1,118 to 1,157 s each on 4 vCPUs (AMD EPYC).", "r²SCAN+rVV10 dynamics in the DFT code, for one of a quench's four stages, 15 runs (100 atoms): 151 to 247 s each on one H200.", "r²SCAN+rVV10 relaxation, 4 runs (100 atoms): 155 to 391 s each on 8 vCPUs (AMD EPYC, Intel Xeon).", "r²SCAN optical spectrum and HSE06 levels in the DFT code, 4 runs (100 atoms): 187 to 225 s each on 16 vCPUs (AMD EPYC, Intel Xeon).", "r²SCAN+rVV10 dynamics in the DFT code, for one of a quench's four stages (100 atoms): 180 s on one H100.", "r²SCAN+rVV10 elastic constants in the DFT code, with the ions' moves proposed by the learned potential PET-MAD-S 1.6, 4 runs (100 atoms): 262 to 551 s each on 16 vCPUs (AMD EPYC, Intel Xeon).", "r²SCAN response to a field in the DFT code, 4 runs (100 atoms): 523 to 1,257 s each on 16 vCPUs (Intel Xeon).", "r²SCAN+rVV10 force constants in the DFT code, along moves proposed by the learned potential PET-MAD-S 1.6, 4 runs (100 atoms): 119 to 632 s each on 16 vCPUs (Intel Xeon)."]}